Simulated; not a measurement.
{"formula": "K3CaCr2Cl9", "space_group": "P-3m1", "property": "electric field gradients and quadrupole couplings", "method": {"name": "r²SCAN+U+rVV10 (U = 1 eV on Cr)", "program": "dft", "known_error": "In our tests on 74 crystals, none a known magnet or with a U, 83 quadrupole couplings lay typically 10% from the measured ones, but small ones can be far off, and in four salts with nearly degenerate d orbitals Fe's Mössbauer splittings were mostly 1.6 to 3 times too large."}, "notes": ["The gradients are for atoms at rest. Vzz is the tensor's principal value of largest size. A coupling is the size of eQVzz/h, for the isotope's tabulated quadrupole moment Q (Stone, IAEA, INDC(NDS)-0833, 2021). A site's number counts its element's sites in the structure's order.", "The gradients are those of the magnetic state, whose order, uneven filling of the orbitals or slight distortion can give a site a gradient or an asymmetry that the structure's symmetry forbids. Where it makes a site's atoms differ, the largest is given. An NQR line leaves out the hyperfine field of that order, which would split it.", "The remaining notes are on the crystal's structure and ground state.", "r²SCAN+U+rVV10 can choose the wrong magnetic order, or give one to a crystal that really has none."], "caution": "The crystal's structure or ground state is in some doubt; see the notes after the results.", "structure": {"cell": {"a": 7.119, "c": 8.787}, "sites": [["K", "1a", 0, 0, 0], ["K", "2d", "1/3", "2/3", 0.3211], ["Ca", "1b", 0, 0, 0.5], ["Cr", "2d", "1/3", "2/3", 0.8438], ["Cl", "3e", 0.5, 0, 0], ["Cl", "6i", 0.1719, 0.8281, 0.6793]], "relaxed_in": "r²SCAN+U+rVV10 (U = 1 eV on Cr)", "starting_structure": "a calculated one from the Alexandria database"}, "values": {"sites": {"K1": {"Vzz_1e21_V_per_m2": -0.09, "asymmetry": 0.0, "isotope": "39K", "quadrupole_coupling_size_MHz": 0.136, "highest_NQR_line_MHz": 0.068}, "K2": {"Vzz_1e21_V_per_m2": 0.11, "asymmetry": 0.0, "isotope": "39K", "quadrupole_coupling_size_MHz": 0.162, "highest_NQR_line_MHz": 0.081}, "Ca": {"Vzz_1e21_V_per_m2": -0.52, "asymmetry": 0.0, "isotope": "43Ca", "quadrupole_coupling_size_MHz": 0.509, "highest_NQR_line_MHz": 0.109}, "Cr": {"Vzz_1e21_V_per_m2": 0.07, "asymmetry": 0.0, "isotope": "53Cr", "quadrupole_coupling_size_MHz": 0.248, "highest_NQR_line_MHz": 0.124}, "Cl1": {"Vzz_1e21_V_per_m2": 12.8, "asymmetry": 0.02, "Vzz_axis": "towards a neighbouring Cr", "isotope": "35Cl", "quadrupole_coupling_size_MHz": 25.3, "highest_NQR_line_MHz": 12.6}, "Cl2": {"Vzz_1e21_V_per_m2": 6.55, "asymmetry": 0.05, "Vzz_axis": "along its bonds to Ca and Cr", "isotope": "35Cl", "quadrupole_coupling_size_MHz": 12.9, "highest_NQR_line_MHz": 6.47}}}, "ground_state": {"method": "r²SCAN+U+rVV10", "program": "dft", "energy_above_hull_meV_per_atom": 62, "magnetic_order": "ferromagnetic", "kind_of_order_is_decided_in_this_method": false}, "notes_on_the_results": {"notes": ["By Löwdin's projections, Cl1's p orbital along the axis of Vzz holds 1.73 electrons, and the two across it 1.94 each on average; Cl2's p orbital along the axis of Vzz holds 1.79 electrons, and the two across it 1.92 each on average. These counts move charge from anions to cations, so they compare only between sites with like neighbours, and to about 0.03 electron. In our tests such counts followed large changes of a gradient, but not always those of about 10%.", "At K1, K2, Ca and Cr, a coarser mesh of k-points may change the gradient by up to a quarter, or by 0.04 × 10²¹ V/m² where it is small.", "The remaining notes are on the crystal's structure and ground state.", "The magnetic order is undecided, since the lowest states are too close to rank with confidence.", "The Cr ions lie on a symmetry axis and, by a rough count from the net moment, may have their d level partly filled, and no run started from a Jahn–Teller distortion that alternates from ion to ion. So r²SCAN+U+rVV10 could have missed a gap that needs such a distortion, or an order of the orbitals or charges.", "The electrons with a U may settle in several states, and this is the lowest that a search found in this cell.", "The crystal comes out as a metal with its U, which suits insulators: a U favours moments, and an order of charges or orbitals that would open a gap can be missed."]}, "run_times": {"this_property": ["r²SCAN+U+rVV10 single point with electric field gradients, 2 runs (15 atoms, spin-polarised): 32 s (486 k-points) and 51 s (288 k-points) on 16 vCPUs (Intel Xeon).", "r²SCAN+U+rVV10 single point (15 atoms, 288 k-points, spin-polarised): 53 s on 16 vCPUs (Intel Xeon).", "Together these used 36 vCPU-minutes."]}}